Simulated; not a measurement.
{"fragment": "SiH3CH3", "formula": "SiCH6", "covered_by": "Me-amd*, 3 in the cell, or 1.9 a nm²", "abbreviations": {"Me-amd": "N,N'-dimethylacetamidinate, C4H9N2"}, "face": "NiSi(111)", "about": "Part of a network of reactions for the thermal atomic layer deposition of NiSi on itself. The slab was cut from the crystal at rev-vdW-DF2's lattice (a = 5.156, b = 3.364, c = 5.600 Å), and is 8.2 Å thick, with its lowest 57% of atoms held and Ni and Si outermost. In rev-vdW-DF2 it had the lowest surface energy, by only 1 to 3%, of 39 endings of 9 low-index faces that aren't polar, each in its smallest cell, at chemical potentials midway between those of the film's equilibria with its two neighbouring solids. In rev-vdW-DF2's tests of this slab with Cl, CO and an adatom, a finer k-mesh than the energies' moved an energy of adsorption by up to 0.01 eV (0.8%), a wider cell (where the site was the same) by 0.009 eV (0.7%), and more held layers by 0.03 eV (2.3%), where the percentages are of those energies' mean size.", "method": "Plane-wave PAW DFT in our DFT code. rev-vdW-DF2 made the structures and vibrations, from starts that learned potentials proposed, and r²SCAN+rVV10, optB88-vdW and RPBE are single points on those structures. optB88-vdW is close kin to rev-vdW-DF2, so their agreement shows little. RPBE has no dispersion, so it binds large fragments too weakly, to the slab and to each other. A star marks what is adsorbed. Energies are electronic, with no zero-point energy unless they say so. PET-MAD ran with D3 dispersion. The slab is Ni56Si64, with its lowest 68 atoms held, in a cell of 1.54 nm² by 27.5 Å, with a dipole correction. Its k-mesh is 2×2 shifted for structures and 3×3 shifted for energies, which are extrapolated from a Gaussian smearing of 0.2 eV. Each energy had a search for lower electronic states. rev-vdW-DF2's also tested for a magnet, and the other methods have spin only where it found one. In a bond or a structure the slab's atoms are marked (s) and the layer's (l), and z is from the slab's highest atom under the layer alone. Atoms count as bonded within 1.22 times the sum of their covalent radii plus 0.1 Å, and hollows of different stacking aren't told apart. Wavenumbers are with the slab held still, so by the reduced mass the stretch of a bond to one of its atoms is too low, by up to about half where that atom is much the lighter. The layer is held still too, so the stretch of a heavy atom's bond to one of its light atoms can be several times too low. The layer's copies are spectators, and whatever the equation names is added to them. Every structure has that same count, which stay whole on the slab but are arranged anew, and its energy is taken against the layer alone, as its own search arranged it, which needn't be the lowest way. What is added can squeeze the spectators into the rest of a small cell, which can cost more than on a wide face at this coverage. Only a metal atom that is added, bare or in a complex, may bond to spectators, and not if one of its ligands is their like. Any other bond to one counts as another species, and so as another step. Whether such a layer would form, or last at a process's temperature, isn't tested here.", "the_layer_alone_in_rev-vdW-DF2": {"copies_by_their_bonds": {"C to 1 Si; N to 1 Si (×2)": 2, "N to 1 Si (×2)": 1}}, "known_errors": ["Against 9 binding energies of H, O and small molecules on Ru, Rh and Ir, derived from measurements, the mean absolute error was 0.33 eV (29% of the mean size) in rev-vdW-DF2, 0.49 (43%) in r²SCAN+rVV10, 0.33 (29%) in optB88-vdW and 0.29 (25%) in RPBE. In rev-vdW-DF2, all of them were too strong. RPBE's error is mostly that of NH₃ and two alkanes, which it binds too weakly or not at all. In rev-vdW-DF2, 7 differences between them of over 0.2 eV (0.61 on average) were 25% off, and 100% had the right sign. So rev-vdW-DF2 missed our pass mark (0.2 eV and 25%, with differences under 50% off and 85% right in sign). Trends between faces are barely tested. No measured case had a halogen, a precursor or a large ligand, or was on Mo or a compound.", "That check is of clean faces. Among spectators only two values were checked, water's binding among O on Ru and CO's barrier to burning among O on Rh (with 0.44 of a layer, against the measured 0.5), and the mean absolute error was 0.18 eV (20% of the mean size) in rev-vdW-DF2, 0.33 (37%) in r²SCAN+rVV10, 0.18 (21%) in optB88-vdW and 0.27 (30%) in RPBE. These are too few for a pass.", "A lower arrangement may exist. A fragment that is no step's reactant has seldom had such a start.", "Of 161 random states and tops on covered faces, a search twice as long from another seed found one lower by over 0.1 eV for 29 (18%), by 1.12 eV at most, and only a higher one for 25. It found one for 1 of the 2 that had none.", "In 14 random cases with no spin in the narrower cells, VASP's r²SCAN+rVV10 gave the saddles' heights over their two ends within 0.008 eV of this program's on average (1.0% of their mean size), and 0.04 eV at worst."], "search": "The learned potential PET-MAD relaxed 112 starts, and then 64 changes to the lowest. The starts brought the free molecule down onto the layer or into a hole in it, or took its poses from the clean face, so a lower form may lie behind a barrier. Another learned potential relaxed the lowest again. DFT relaxed 6 of the proposed structures.", "reaction": "SiH3CH3(g) → SiH3CH3*", "its_energy_eV": {"covered": {"rev-vdW-DF2": -0.38, "r²SCAN+rVV10": -0.38, "optB88-vdW": -0.5, "RPBE": 0.21, "range": "0.71 eV, 193% of their mean size (0.12 eV without RPBE)", "signs": "differ, but only by RPBE's"}, "clean": {"rev-vdW-DF2": -0.38, "r²SCAN+rVV10": -0.42, "optB88-vdW": -0.42, "RPBE": 0.15}}, "rise_from_the_clean_face_eV": {"rev-vdW-DF2": 0.0, "r²SCAN+rVV10": 0.04, "optB88-vdW": -0.08, "RPBE": 0.06, "range": "0.14 eV, of values near zero (0.12 eV without RPBE)", "signs": "differ"}, "in_rev-vdW-DF2": {"bonded": "it lies clear of the slab", "bonded_on_the_clean_face": "no bond to the slab", "bonds_to_the_slab_Å": "none, and the nearest contact is 3.03 Å", "own_bonds_Å": {"C1–H2": 1.1, "C1–H3": 1.1, "C1–H4": 1.1, "C1–Si5": 1.87, "Si5–H6": 1.5, "Si5–H7": 1.5, "Si5–H8": 1.5}, "bader_charge_e": -0.04, "bader_charges_e": {"C1": -0.74, "H2": -0.0, "H3": 0.03, "H4": 0.02, "Si5": 2.66, "H6": -0.67, "H7": -0.67, "H8": -0.67}, "work_function_eV": {"the_layer_alone": 3.22, "with_it": 3.39}, "wavenumbers_cm-1": "27 43 57 85 103 109 219 507 513 687 853 860 904 929 932 1241 1403 1408 2133 2136 2149 2926 3001 3009", "to_the_nearest_spectators_Å": ["H4–H(l) 2.42", "Si5–H(l) 3.01", "Si5–H(l) 3.79"], "structure_Å": "C1 0.00 0.00 3.16; H2 0.73 -0.51 3.80; H3 -0.57 -0.77 2.61; H4 0.54 0.60 2.42; Si5 -1.11 1.11 4.18; H6 -0.30 2.17 4.87; H7 -2.13 1.79 3.33; H8 -1.83 0.34 5.25; H(l) 2.90 0.15 2.70; H(l) -2.80 -0.73 2.52; H(l) -1.25 4.25 2.07"}, "notes": ["Some of the clean face's values are from a cell of another width."], "run_times": ["a search for a fragment's layers with the learned potential PET-MAD (240 atoms): 5,788 s on 16 vCPUs (AMD EPYC).", "anneals by molecular dynamics, and relaxations with a learned potential, and not DFT (165 atoms): 123 s on one shared H100.", "relaxations with a learned potential, and not DFT, 2 runs (165 to 173 atoms): 2 to 4 s each on one shared H100.", "rev-vdW-DF2 relaxation of a slab in our DFT code, 10 runs (165 to 173 atoms): 231 to 1,267 s each on 16 vCPUs (AMD EPYC, Intel Xeon).", "rev-vdW-DF2 single point on a slab in our DFT code, with a search for lower electronic states, 3 runs (165 to 173 atoms): 83 to 1,289 s each on 16 vCPUs (AMD EPYC, Intel Xeon).", "a search for a fragment's poses with the learned potential PET-MAD (128 atoms): 429 s on 16 vCPUs (Intel Xeon).", "a search for a fragment's poses among spectators with the learned potential PET-MAD (173 atoms): 1,160 s on 16 vCPUs (Intel Xeon).", "r²SCAN+rVV10 single point on a slab in our DFT code, with a search for lower electronic states, 2 runs (165 to 173 atoms): 395 to 655 s each on 16 vCPUs (AMD EPYC, Intel Xeon).", "optB88-vdW single point on a slab in our DFT code, with a search for lower electronic states, 2 runs (165 to 173 atoms): 131 to 149 s each on 16 vCPUs (AMD EPYC, Intel Xeon).", "RPBE single point on a slab in our DFT code, with a search for lower electronic states, 2 runs (165 to 173 atoms): 82 to 126 s each on 16 vCPUs (AMD EPYC).", "rev-vdW-DF2 force constants of an adsorbate by finite differences in our DFT code, 2 runs (173 atoms): 779 to 1,384 s each on 16 vCPUs (AMD EPYC, Intel Xeon)."]}